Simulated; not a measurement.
{"formula": "LaY2Se3", "space_group": "P-3m1", "property": "orbital make-up of the electronic states", "method": {"name": "r²SCAN+rVV10, with Löwdin's projections of the states", "program": "our DFT code", "known_error": "In our tests on 61 crystals, our DFT code and VASP agreed within 0.05 eV on a centre and 1 point on a share nine times in ten, but another choice of orbitals often changes a share by 10 to 60% of itself, and typically moves a centre by 0.1 eV, or by 0.3 for an early metal's d and 0.7 for a metal's p."}, "notes": ["Our DFT code projects the states on free atoms' orbitals, made orthogonal by Löwdin's method, and our own script averages over energy, so counts and shares are approximate.", "A shell's centre is the mean energy of the middle 80% of its filled states, over all its element's atoms, and its marks are the means around their 10% and 90% points. Its count includes its share of the bonds, so a formally empty shell has one too.", "Energies are from the Fermi level, and states are counted down to −12 eV, or −17 for La 5d, Y 4d and Se 4p. A shell may have gaps between its marks, so its centre is a mean and needn't be a level. Weight in a distant band can pull a mark far out, and the centre too.", "Densities of states are of both spins, and are converged to about 5%, except beside narrow peaks and in dips. Those at the Fermi level are averaged over about 0.1 eV, so beside a steep edge they take in its tail.", "The rest of the states lies in shells that aren't named, such as most elements' outer s, or in no orbital, as between the atoms. Most metals' empty p shells aren't projected on, so their neighbours' counts and shares take in part of that weight.", "The d shells of La and Y are wide enough to take in part of the neighbours' states, so their weight in the filled states and at the Fermi level can be too high.", "The f shell of La is empty in the free atom, so its count is mixed in from other states, and its weight in the filled states and at the Fermi level depends much on the projection.", "These states are calculated without spin–orbit coupling, which would split Se 4p."], "values": {"filled_shells": {"La 5d": {"electrons_per_atom": 2.2, "centre_eV": null, "lower_mark_eV": null, "upper_mark_eV": -0.3}, "La 4f": {"electrons_per_atom": 0.2, "centre_eV": -2.12, "lower_mark_eV": -5.1, "upper_mark_eV": -0.1}, "Y 4d": {"electrons_per_atom": 2.1, "centre_eV": null, "lower_mark_eV": null, "upper_mark_eV": -0.3}, "Se 4p": {"electrons_per_atom": 4.5, "centre_eV": -5.01, "lower_mark_eV": -6.2, "upper_mark_eV": -4.1}}, "states_at_the_fermi_level_per_eV_per_atom": 0.53, "mean_states_per_eV_per_atom_in_ranges_from_the_fermi_level": {"−1.5 to 0 eV": 0.31, "−0.3 to 0 eV": 0.48, "0 to 0.3 eV": 0.55, "0 to 1.5 eV": 0.83}, "shares_at_the_fermi_level_percent": {"Y 4d": 50, "La 5d": 28, "La 4f": 8, "Se 4p": 7, "the rest": 8}, "states_at_the_fermi_level_per_eV_per_atom_of_its_element": {"La 5d": 0.88, "La 4f": 0.24, "Y 4d": 0.78, "Se 4p": 0.074}}, "structure": {"cell": {"a": 4.113, "c": 10.257}, "sites": [["La", "1a", 0, 0, 0], ["Y", "2d", "1/3", "2/3", 0.3375], ["Se", "1b", 0, 0, 0.5], ["Se", "2d", "1/3", "2/3", 0.8161]], "relaxed_in": "r²SCAN+rVV10", "starting_structure": "a calculated one from the Open Quantum Materials Database"}, "ground_state": {"method": "r²SCAN+rVV10", "program": "our DFT code", "energy_above_hull_meV_per_atom": 0, "magnetic_order": "none"}, "notes_on_the_results": {"notes": ["Part of La 5d lies far down, among the s bands, which pull its lower mark down to −9.6 eV, and can pull its centre too, which comes out at −3.25 eV, so neither is given as a value.", "Part of Y 4d lies far down, among the s bands, which pull its lower mark down to −10.7 eV, and can pull its centre too, which comes out at −3.84 eV, so neither is given as a value.", "Within 1.5 eV of the Fermi level the density of states, per eV and atom and averaged over about 0.1 eV, is highest (1.98) at the upper end of that range. Within 1.5 eV of the Fermi level it is lowest (0.14) at the lower end of that range."]}, "run_times": {"this_property": ["Our DFT code, r²SCAN+rVV10 single point with density of states (6 atoms, 400 k-points, 2,268-point k-mesh for the density of states): 14 s on 16 vCPUs (AMD EPYC)."]}}